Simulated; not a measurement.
{"formula": "Li17Ag3Sn6", "space_group": "P31m", "property": "relaxed structure and formation energy", "method": {"name": "r²SCAN", "program": "dft", "known_error": "On alloys and other crystals with few anions or none in our tests, it missed measured formation enthalpies by 0.05 eV per atom and volumes by 1.5% on average. Its competing phases and elements may have used one too. Put on one zero, their energies agreed within 0.13 meV per atom in nine of ten, but about one magnetic run in fifty ended in another state."}, "notes": ["The values with spin–orbit coupling rest on a further run, with no atom moved. All the others leave it out.", "The hull is built from a list of measured and predicted phases of these elements, in the same method. Most of those were relaxed by a learned potential and then loosely by DFT, which in a few left the potential's cell as it was.", "In our tests the cohesive energies of 22 transition metals missed by 0.4 eV per atom on average, and a compound carries its elements' errors in proportion.", "The states at the Fermi level are averaged over about 0.1 eV.", "A label such as Li1 counts that element's sites, in the structure's order.", "The formation energy is relative to bcc Li, fcc Ag and grey Sn.", "Our list of phases has no other structure of this formula, so none was compared.", "r²SCAN puts grey tin, the reference for Sn, about 0.1 eV per atom too far below white tin, the metal (against the real difference in Mehl et al., arXiv:2010.07168). So a metal's formation energy can be about 0.1 eV too high for each Sn atom, as our fit to measured intermetallics also finds, with a wide scatter. That changes its energy above the hull only where elemental Sn is a competing phase."], "structure": {"cell": {"a": 8.021, "c": 8.552}, "sites": [["Li", "1a", 0, 0, 0], ["Li", "2b", "1/3", "2/3", 0.235], ["Li", "2b", "1/3", "2/3", 0.5643], ["Li", "3c", 0.2971, 0, 0.5545], ["Li", "3c", 0.3098, 0, 0.2325], ["Li", "3c", 0.6487, 0, 0.0581], ["Li", "3c", 0.6621, 0, 0.7356], ["Ag", "1a", 0, 0, 0.3765], ["Ag", "2b", "1/3", "2/3", 0.8994], ["Sn", "3c", 0.3219, 0, 0.8925], ["Sn", "3c", 0.6481, 0, 0.3948]], "relaxed_in": "r²SCAN", "before_relaxation": {"source": "a measured one from the Crystallography Open Database", "space_group": "P31m", "cell": {"a": 8.063, "c": 8.51}, "sites": [["Li", "1a", 0, 0, 0], ["Li", "2b", "1/3", "2/3", 0.19], ["Li", "2b", "1/3", "2/3", 0.525], ["Li", "3c", 0.304, 0, 0.542], ["Li", "3c", 0.307, 0, 0.217], ["Li", "3c", 0.642, 0, 0.053], ["Li", "3c", 0.644, 0, 0.724], ["Ag", "1a", 0, 0, 0.3614], ["Ag", "2b", "1/3", "2/3", 0.8621], ["Sn", "3c", 0.3158, 0, 0.8667], ["Sn", "3c", 0.6518, 0, 0.3687]]}}, "values": {"formation_energy_eV_per_atom": -0.382, "energy_above_hull_meV_per_atom": 13, "cohesive_energy_eV_per_atom": 2.5, "band_gap_eV": 0.0, "states_at_fermi_level_per_eV_per_atom": 0.25, "unenhanced_sommerfeld_coefficient_mJ_per_K2_per_mol_of_atoms": 0.6, "density_g_per_cm3": 4.02, "volume_Å3_per_atom": 18.33, "magnetic_order": "none", "formation_energy_with_spin_orbit_eV_per_atom": -0.383, "band_gap_with_spin_orbit_eV": 0.0, "states_at_fermi_level_with_spin_orbit_per_eV_per_atom": 0.25, "dimensions_of_bonding": 3, "is_polar": true, "nearest_neighbours_Å": {"Ag–Sn": 2.72, "Li–Sn": 2.74, "Li–Li": 2.76, "Li–Ag": 2.77}, "neighbours": {"Li1": "3 Sn at 2.74 Å, 6 Li (3 at 2.86 and 3 at 3.18 Å) and 1 Ag at 3.22 Å", "Li2": "7 Li (3 at 2.77, 1 at 2.82 and 3 at 3.01 Å), 1 Ag at 2.87 Å and 3 Sn at 2.94 Å", "Li3": "7 Li (1 at 2.82, 3 at 2.83 and 3 at 3.03 Å), 1 Ag at 2.87 Å and 3 Sn at 2.98 Å", "Li4": "6 Li at 2.76 to 3.31 Å, 1 Ag at 2.83 Å and 4 Sn (1 at 2.90, 2 at 2.96 and 1 at 3.13 Å)", "Li5": "7 Li at 2.76 to 3.18 Å, 1 Ag at 2.77 Å and 4 Sn (1 at 2.91, 2 at 3.01 and 1 at 3.05 Å) [anticuboctahedron]", "Li6": "7 Li at 2.76 to 3.10 Å, 4 Sn (1 at 2.88, 1 at 2.98 and 2 at 3.06 Å) and 2 Ag at 2.94 Å", "Li7": "6 Li at 2.76 to 3.31 Å, 4 Sn (1 at 2.92, 2 at 2.97 and 1 at 3.04 Å) and 2 Ag at 3.00 Å", "Ag1": "7 Li (3 at 2.77, 3 at 2.83 and 1 at 3.22 Å) and 3 Sn at 2.83 Å", "Ag2": "3 Sn at 2.72 Å and 8 Li (2 at 2.87, 3 at 2.94 and 3 at 3.00 Å)", "Sn1": "2 Ag at 2.72 Å and 9 Li at 2.74 to 3.06 Å", "Sn2": "1 Ag at 2.83 Å and 12 Li at 2.88 to 3.13 Å"}, "lowest_mixture_of_other_formulas": [{"formula": "Li3Sn", "space_group": "R-3m", "share_of_atoms": 0.554, "formation_energy_eV_per_atom": -0.432, "structure_is_from": "our own calculations"}, {"formula": "Li5Ag2Sn2", "space_group": "P-3m1", "share_of_atoms": 0.415, "formation_energy_eV_per_atom": -0.366, "structure_is_by_analogy": true}, {"formula": "LiAg3", "space_group": "I4/mmm", "share_of_atoms": 0.031, "formation_energy_eV_per_atom": -0.118, "structure_is_from": "the Materials Project"}], "energy_above_that_mixture_meV_per_atom": 13}, "measured": ["Measured at 223 K: a = 8.063 Å and c = 8.510 Å (Lupu et al., Journal of the American Chemical Society, 2004; COD 4112388). The relaxed volume is 0.6% smaller. In the measured cell, the relaxed fractional coordinates put every atom within 0.21 Å of its measured place. One Li atom's 2 nearest Ag in the measured crystal lie at a mean of 2.85 Å, and in the relaxed one the same atoms lie at a mean of 3.00 Å. One Li atom's 3 nearest Sn in the measured crystal lie at a mean of 3.04 Å, and in the relaxed one the same atoms lie at a mean of 2.94 Å. Either the calculation or the measurement may be at fault, since published coordinates are often much less sure than the cell.", "Measured: volume 18.43 Å³/atom (223 K, diffraction)."], "notes_on_the_results": {"notes": ["DFT reaches this structure both by itself and after a learned potential has taken the relaxation's first steps. No distortion of lower symmetry was looked for, except any that an order of spins or orbitals brings, so the crystal may be unstable against one.", "No moments survive from a start with parallel spins."]}, "run_times": {"relaxation_and_ground_state": ["The learned potential PET-MAD, first guess at the structure, which DFT may not use (26 atoms): 15 s on 4 vCPUs (AMD EPYC).", "r²SCAN single point, 3 runs (26 atoms): from 37 s (81 k-points, light settings) to 47 s (3×3×3 k-mesh, spin-polarised) on 4 vCPUs (AMD EPYC), summing to 2.1 min.", "r²SCAN single point, 2 runs (26 atoms): 22 s (6×6×6 k-mesh) and 23 s (81 k-points, spin-polarised, light settings) on 16 vCPUs (AMD EPYC).", "r²SCAN relaxation, 3 runs (26 atoms): from 13 s (4×4×4 k-mesh, 4 steps) to 46 s (6×6×6 k-mesh, 4 steps) on 16 vCPUs (AMD EPYC), summing to 84 s.", "r²SCAN single point with band energies (26 atoms, 5×5×5 k-mesh, bands at 65 k-points): 27 s on 16 vCPUs (AMD EPYC).", "r²SCAN single point with density of states (26 atoms, 4×4×4 k-mesh, 8×8×8 k-mesh for the density of states): 27 s on 16 vCPUs (AMD EPYC).", "r²SCAN+SOC single point with density of states (26 atoms, 4×4×4 k-mesh, 8×8×8 k-mesh for the density of states): 99 s on 16 vCPUs (AMD EPYC).", "Together these used 85 vCPU-minutes."]}}